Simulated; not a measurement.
{"formula": "Au3GaSb", "space_group": "P2_1/m", "property": "orbital make-up of the electronic states", "method": {"name": "r²SCAN, with Löwdin's projections of the states", "program": "our DFT code", "known_error": "In our tests on 61 crystals, our DFT code and VASP agreed within 0.05 eV on a centre and 1 point on a share nine times in ten, but another choice of orbitals often changes a share by 10 to 60% of itself, and typically moves a centre by 0.1 eV, or by 0.3 for an early metal's d and 0.7 for a metal's p."}, "notes": ["Our DFT code projects the states on free atoms' orbitals, made orthogonal by Löwdin's method, and our own script averages over energy, so counts and shares are approximate.", "A shell's centre is the mean energy of the middle 80% of its filled states, over all its element's atoms, and its marks are the means around their 10% and 90% points. Its count includes its share of the bonds, so a formally empty shell has one too.", "Energies are from the Fermi level, and states are counted down to −12 eV, or −17 for Ga 4s, Ga 4p, Sb 5s and Sb 5p. A shell may have gaps between its marks, so its centre is a mean and needn't be a level. Weight in a distant band can pull a mark far out, and the centre too.", "Densities of states are of both spins, and are converged to about 5%, except beside narrow peaks and in dips. Those at the Fermi level are averaged over about 0.1 eV, so beside a steep edge they take in its tail.", "The rest of the states lies in shells that aren't named, such as most elements' outer s, or in no orbital, as between the atoms. Most metals' empty p shells aren't projected on, so their neighbours' counts and shares take in part of that weight.", "These states are calculated without spin–orbit coupling, which would split Au 5d and Sb 5p."], "caution": "The crystal's structure or ground state is in some doubt; see the notes after the results.", "structure": {"cell": {"a": 4.068, "b": 4.406, "c": 13.236, "beta": 102.17}, "sites": [["Au", "2e", 0.0781, 0.25, 0.444], ["Au", "2e", 0.3579, 0.25, 0.9466], ["Au", "2e", 0.458, 0.25, 0.2938], ["Ga", "2e", 0.5975, 0.25, 0.597], ["Sb", "2e", 0.8473, 0.25, 0.1572]], "relaxed_in": "r²SCAN", "starting_structure": "a calculated one from the Alexandria database"}, "values": {"filled_shells": {"Au 5d": {"electrons_per_atom": 9.6, "centre_eV": -4.7, "lower_mark_eV": -6.3, "upper_mark_eV": -3.2}, "Ga 4s": {"electrons_per_atom": 1.5, "centre_eV": -5.89, "lower_mark_eV": -9.0, "upper_mark_eV": -1.0}, "Ga 4p": {"electrons_per_atom": 2.0, "centre_eV": -3.85, "lower_mark_eV": -7.5, "upper_mark_eV": -0.6}, "Sb 5s": {"electrons_per_atom": 1.8, "centre_eV": -9.49, "lower_mark_eV": -10.9, "upper_mark_eV": -2.9}, "Sb 5p": {"electrons_per_atom": 3.5, "centre_eV": -3.27, "lower_mark_eV": -6.4, "upper_mark_eV": -0.6}}, "states_at_the_fermi_level_per_eV_per_atom": 0.31, "mean_states_per_eV_per_atom_in_ranges_from_the_fermi_level": {"−1.5 to 0 eV": 0.38, "−0.3 to 0 eV": 0.32, "0 to 0.3 eV": 0.32, "0 to 1.5 eV": 0.33}, "shares_at_the_fermi_level_percent": {"Sb 5p": 34, "Ga 4p": 24, "Au 5d": 17, "Ga 4s": 7, "Sb 5s": 3, "the rest": 15}, "states_at_the_fermi_level_per_eV_per_atom_of_its_element": {"Au 5d": 0.088, "Ga 4s": 0.11, "Ga 4p": 0.37, "Sb 5s": 0.039, "Sb 5p": 0.53}}, "ground_state": {"method": "r²SCAN", "program": "our DFT code", "energy_above_hull_meV_per_atom": 79, "magnetic_order": "none"}, "notes_on_the_results": {"notes": ["Within 1.5 eV of the Fermi level the density of states, per eV and atom and averaged over about 0.1 eV, is highest (0.44) at −1.40 eV. Within 1.5 eV of the Fermi level it is lowest (0.30) at +1.40 eV.", "The remaining notes are on the crystal's structure and ground state.", "The crystal's relaxation moved far from the starting structure.", "Started from a learned potential's guess instead, DFT relaxes the crystal into another form, with space group P2_1/m and 21.14 Å³ per atom, which is 7 meV per atom lower, and which the energy above the hull doesn't count."]}, "run_times": {"this_property": ["Our DFT code, r²SCAN single point with density of states (10 atoms, 216 k-points, 1,200-point k-mesh for the density of states): 77 s on 16 vCPUs (Intel Xeon)."]}}